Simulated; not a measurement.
{"material": "A free film of tetragonal (P4₂/nmc) HfO2 with (101) faces, 6 layers of cations thick, at its crystal's own lattice, bare, doped with 1 × (2 Al for Hf and 1 O vacancy) in the cell", "series": ["A free film of HfO2, 6 layers of cations thick, with 4 in each, at its crystal's own lattice, doped with 1 × (2 Al for Hf and 1 O vacancy) in the cell. What changes is the phase and its face.", "A free film of tetragonal (P4₂/nmc) HfO2 with (101) faces, 6 layers of cations thick, at its crystal's own lattice, bare, doped with 1 × (a dopant's neutral group) in the cell. What changes is the dopant.", "A free film of a compound in the phase tetragonal (P4₂/nmc) with (101) faces, 6 layers of cations thick, at its crystal's own lattice, bare, doped with 1 × (2 Al for the host's cation and 1 O vacancy) in the cell. What changes is the compound.", "A free film of tetragonal (P4₂/nmc) HfO2 with (101) faces, 6 layers of cations thick, at its crystal's own lattice, with both faces ended alike, doped with 1 × (2 Al for Hf and 1 O vacancy) in the cell. What changes is the ending.", "A free film of tetragonal (P4₂/nmc) HfO2 with (101) faces, 6 layers of cations thick, at its crystal's own lattice, bare, doped with 1 × (2 Al for Hf and 1 O vacancy) in the cell. What changes is the cell, in which a larger one dilutes the dopants."], "method": "Plane-wave PAW DFT in VASP 6.6.1, with static nuclei and a 600 eV cutoff, on a neutral periodic film of Hf22Al2O47 with 14 Å of vacuum and a dipole correction. It was cut from the crystal's r²SCAN+rVV10 structure (indexed on a cell of 3.565, 3.565 and 5.157 Å at 90.0°, 90.0° and 90.0°), with a face of 7.131 × 7.212 Å at 60.4°. Energies are on a 1×2 k-mesh that is shifted off Γ. Levels are on a 2×2 one with Γ, which can miss a band's edge, and so are HSE06's energies, as differences from r²SCAN+rVV10's. One-shot HSE06 is HSE06's energy and levels on r²SCAN+rVV10's orbitals, without self-consistency. There is no vibrational energy, substrate or electrode. The cell has 24 cation sites, 4 in each layer, so the dopants aren't dilute. At each depth the learned potential PET-MAD, with an electrostatic term of ours, searched their sites and surroundings, from the undoped film's r²SCAN+rVV10 structure. The dopants stay in the named layers of cations, or for an anion beside them, and anything that only balances their charge may lie about a layer further. The middle is only 2 layers under a face's, so it isn't the bulk. It is both central layers, which dopants may share, so the sign of the vacuum's step there can depend on which the search took. r²SCAN+rVV10 relaxed the lowest few, with every atom free and steps from PET-MAD, and the other functionals' values are single points on the lowest that keeps the phase, or failing that the lowest. For the solution energy the undoped film takes up 2 cations of corundum and gives off 2 cations of monoclinic HfO2. By our own mark, a doped film keeps its phase if the bonds of the half of its cations that lie furthest from the dopants are, as vectors, within 0.16 Å of the undoped film's on average.", "known_errors": ["r²SCAN+rVV10's segregation energies, against 4 estimated from annealed surfaces (Y in ZrO2 and Al2O3, Ca in MgO and Mg in Al2O3): 143% off on average (our mark is 50%), and 3 are too large in size; 4 of 4 have the right sign. This missed our marks. Their trends across dopants, and the solution energies, are unchecked.", "The crystals' ionisation energies in HSE06, one-shot or self-consistent, against 9 from photoemission on oxides and GaN: 7% off on average (our mark is 10%), and 3 are too large in size; the changes between them are 71% off (mark 50%), and 24 of 27 go the right way. This missed our marks.", "A search with twice the effort, from another seed, found a lower form, by over 0.05 eV a cell, in 3 of 35 of the dopants' depths that keep their phase. The largest gain was 1.05 eV a cell, or 70% of their mean solution energy.", "In PBEsol, Quantum ESPRESSO's energies for each area differ from VASP's by 1.1% on average, in 82 of our bare films.", "On average over the 348 of our bare HfO2 films that had both, one-shot HSE06 differs from self-consistent HSE06 by 0.3% in the energy for each area, +0.05 eV (+0.6%) in the ionisation energy and +0.13 eV (+2.5%) in the gap.", "Another code, our DFT code, with its own PAW files, puts the polar, antipolar and tetragonal crystals' r²SCAN+rVV10 energies over the monoclinic's within 2.1 meV per cation of VASP's, and within 3.5%.", "A dopant's own empty level may be further off. One-shot gaps are wider than self-consistent ones by 10% in TiO2, 32% in CeO2, and within 5% of them in our other compounds that had both.", "A doped film often has several nearly tied forms, and which is lowest can change the vacuum's step by 1 eV, or as much as its whole size."], "doubts": ["Some of these results are doubtful; see the notes after them."], "thickness_at_the_crystal's_density_nm": 1.76, "segregation_energy_eV_per_Al": {"about": "The film's energy with the dopants there, over that with them in its middle.", "in the top layer": {"r²SCAN+rVV10": -0.684, "r²SCAN": -0.69, "PBEsol": -0.568, "LDA": -0.508, "one-shot HSE06": -0.715, "methods_agree_on_the_sign": "yes"}, "in the second layer": {"r²SCAN+rVV10": -0.545, "r²SCAN": -0.56, "PBEsol": -0.514, "LDA": -0.481, "one-shot HSE06": -0.601, "methods_agree_on_the_sign": "yes"}}, "about_the_edges": "Against the vacuum beside each face. The film's own edges are its last filled and first empty levels, wherever in the film they lie.", "the_undoped_film's_own_edges_eV": {"r²SCAN+rVV10": {"top": {"ionisation_energy": 7.16, "electron_affinity": 2.4}, "bottom": {"ionisation_energy": 7.15, "electron_affinity": 2.4}, "gap": 4.76}, "one-shot HSE06": {"top": {"ionisation_energy": 7.91, "electron_affinity": 1.93}, "bottom": {"ionisation_energy": 7.9, "electron_affinity": 1.93}, "gap": 5.97}}, "about_the_sites": "Coordinations are Hoppe's effective ones, with their weighted bond lengths, and charges are Bader's. A vacancy's place is the undoped film's O site that is left over when the others are paired with the doped film's anions. Those often move so that two or more sites share the vacancy, and another of them, a few Å away, could then as well have been given.", "with_the_dopants": {"in the top layer": {"search": "PET-MAD relaxed 824 starts, of which 374 left the phase, and r²SCAN+rVV10 relaxed 4. Of PET-MAD's starts, 8 came from the forms that like dopants or hosts take. The others ended -0.43 (out of the phase), -0.20 (out of the phase) and +0.00 eV from this one.", "r²SCAN+rVV10_change_in_the_bonds_far_from_them_A": 0.02, "that_change_in_each_layer_from_the_top_A": [0.79, 0.29, 0.11, 0.04, 0.02, 0.01], "solution_energy_eV_per_Al": {"r²SCAN+rVV10": 0.507, "r²SCAN": 0.41, "PBEsol": 0.477, "LDA": 0.648, "one-shot HSE06": 0.345, "methods_agree_on_the_sign": "yes"}, "change_from_the_undoped_film_in_the_top's_vacuum_over_the_bottom's_eV": {"r²SCAN+rVV10": 0.13, "r²SCAN": 0.14, "PBEsol": 0.11, "LDA": 0.1}, "the_film's_own_edges_eV": {"r²SCAN+rVV10": {"top": {"ionisation_energy": 7.27, "electron_affinity": 2.51}, "bottom": {"ionisation_energy": 7.13, "electron_affinity": 2.37}, "gap": 4.77}, "one-shot HSE06": {"top": {"ionisation_energy": 8.04, "electron_affinity": 2.08}, "bottom": {"ionisation_energy": 7.9, "electron_affinity": 1.95}, "gap": 5.95}}, "r²SCAN+rVV10_sites": [{"what": "Al", "depth_under_the_top_layer_A": 0.31, "coordination": 4.7, "bond_A": 1.843, "bader_charge_e": 2.5}, {"what": "Al", "depth_under_the_top_layer_A": 0.08, "distances_to_those_before_A": [2.81], "coordination": 4.0, "bond_A": 1.808, "bader_charge_e": 2.46}, {"what": "O vacancy", "depth_under_the_top_layer_A": -0.87, "distances_to_those_before_A": [2.49, 2.98]}]}, "in the second layer": {"search": "PET-MAD relaxed 891 starts, of which 447 left the phase, and r²SCAN+rVV10 relaxed 4. Of PET-MAD's starts, 9 came from the forms that like dopants or hosts take. The others ended -0.47 (out of the phase), +0.00 and +0.09 eV from this one.", "r²SCAN+rVV10_change_in_the_bonds_far_from_them_A": 0.02, "that_change_in_each_layer_from_the_top_A": [0.6, 0.61, 0.16, 0.04, 0.01, 0.01], "solution_energy_eV_per_Al": {"r²SCAN+rVV10": 0.646, "r²SCAN": 0.54, "PBEsol": 0.531, "LDA": 0.674, "one-shot HSE06": 0.459, "methods_agree_on_the_sign": "yes"}, "change_from_the_undoped_film_in_the_top's_vacuum_over_the_bottom's_eV": {"r²SCAN+rVV10": -0.84, "r²SCAN": -0.84, "PBEsol": -0.78, "LDA": -0.78}, "the_film's_own_edges_eV": {"r²SCAN+rVV10": {"top": {"ionisation_energy": 6.32, "electron_affinity": 2.45}, "bottom": {"ionisation_energy": 7.15, "electron_affinity": 3.29}, "gap": 3.87}, "one-shot HSE06": {"top": {"ionisation_energy": 7.06, "electron_affinity": 1.98}, "bottom": {"ionisation_energy": 7.9, "electron_affinity": 2.82}, "gap": 5.08}}, "r²SCAN+rVV10_sites": [{"what": "Al", "depth_under_the_top_layer_A": 3.0, "coordination": 5.3, "bond_A": 1.874, "bader_charge_e": 2.52}, {"what": "Al", "depth_under_the_top_layer_A": 2.77, "distances_to_those_before_A": [3.0], "coordination": 4.9, "bond_A": 1.879, "bader_charge_e": 2.51}, {"what": "O vacancy", "depth_under_the_top_layer_A": 1.86, "distances_to_those_before_A": [2.5, 2.61]}]}, "in the middle": {"search": "PET-MAD relaxed 587 starts, of which 542 left the phase, and r²SCAN+rVV10 relaxed 3. Of PET-MAD's starts, 11 came from the forms that like dopants or hosts take. The others ended -1.11 (out of the phase) and +0.12 (out of the phase) eV from this one.", "r²SCAN+rVV10_change_in_the_bonds_far_from_them_A": 0.13, "that_change_in_each_layer_from_the_top_A": [0.09, 0.19, 0.48, 0.41, 0.17, 0.12], "solution_energy_eV_per_Al": {"r²SCAN+rVV10": 1.191, "r²SCAN": 1.099, "PBEsol": 1.045, "LDA": 1.155, "one-shot HSE06": 1.06, "methods_agree_on_the_sign": "yes"}, "change_from_the_undoped_film_in_the_top's_vacuum_over_the_bottom's_eV": {"r²SCAN+rVV10": -0.1, "r²SCAN": -0.1, "PBEsol": -0.1, "LDA": -0.1}, "the_film's_own_edges_eV": {"r²SCAN+rVV10": {"top": {"ionisation_energy": 6.97, "electron_affinity": 2.91}, "bottom": {"ionisation_energy": 7.07, "electron_affinity": 3.0}, "gap": 4.06}, "one-shot HSE06": {"top": {"ionisation_energy": 7.73, "electron_affinity": 2.46}, "bottom": {"ionisation_energy": 7.83, "electron_affinity": 2.56}, "gap": 5.27}}, "r²SCAN+rVV10_sites": [{"what": "Al", "depth_under_the_top_layer_A": 9.21, "coordination": 4.0, "bond_A": 1.779, "bader_charge_e": 2.47}, {"what": "Al", "depth_under_the_top_layer_A": 5.76, "distances_to_those_before_A": [5.39], "coordination": 4.0, "bond_A": 1.823, "bader_charge_e": 2.5}, {"what": "O vacancy", "depth_under_the_top_layer_A": 6.56, "distances_to_those_before_A": [2.66, 4.12]}]}}, "r²SCAN+rVV10_structure_with_the_dopants_in_the_top_layer": {"cell_A": [[7.131, 0.0, 0.0], [3.565, 6.269, 0.0], [0.0, 0.0, 30.8]], "fractional_positions": {"O": "0.1841 0.3306 0.7725; 0.6011 0.7685 0.7473; 0.1201 0.7745 0.7406; 0.7105 0.1029 0.7346; 0.8690 0.3600 0.7108; 0.2404 0.0081 0.7083; 0.2619 0.4011 0.6983; 0.4480 0.6325 0.6711; 0.8839 0.6624 0.6701; 0.9590 0.0445 0.6582; 0.4798 0.0605 0.6542; 0.0960 0.2902 0.6207; 0.6170 0.2961 0.6162; 0.1397 0.7144 0.6086; 0.6324 0.7141 0.6069; 0.2625 0.9530 0.5701; 0.7729 0.9441 0.5666; 0.3139 0.3695 0.5611; 0.8097 0.3868 0.5532; 0.4403 0.6078 0.5213; 0.9537 0.6066 0.5203; 0.4707 0.0358 0.5111; 0.9794 0.0375 0.5110; 0.6116 0.2670 0.4733; 0.1123 0.2669 0.4721; 0.6514 0.6955 0.4646; 0.1485 0.7034 0.4627; 0.7831 0.9274 0.4255; 0.2876 0.9264 0.4251; 0.3162 0.3639 0.4161; 0.8123 0.3633 0.4157; 0.9536 0.5877 0.3773; 0.4521 0.5881 0.3770; 0.9853 0.0264 0.3693; 0.4835 0.0301 0.3685; 0.1219 0.2510 0.3290; 0.6239 0.2508 0.3290; 0.6500 0.6947 0.3214; 0.1491 0.6946 0.3211; 0.2909 0.9132 0.2836; 0.7892 0.9135 0.2836; 0.3207 0.3551 0.2764; 0.8197 0.3571 0.2760; 0.4596 0.5754 0.2337; 0.9604 0.5755 0.2337; 0.9817 0.0291 0.2278; 0.4814 0.0290 0.2275", "Hf": "0.9743 0.5720 0.7350; 0.4262 0.1280 0.7343; 0.7873 0.4331 0.6471; 0.2882 0.9288 0.6361; 0.3030 0.4114 0.6346; 0.7848 0.9190 0.6317; 0.1278 0.7463 0.5407; 0.6348 0.7338 0.5398; 0.6292 0.2495 0.5397; 0.1287 0.2425 0.5386; 0.4649 0.0670 0.4448; 0.9676 0.5661 0.4445; 0.4673 0.5639 0.4441; 0.9671 0.0647 0.4439; 0.3043 0.8893 0.3501; 0.8037 0.8888 0.3500; 0.3019 0.3931 0.3484; 0.8012 0.3942 0.3484; 0.6424 0.2135 0.2574; 0.1423 0.2131 0.2574; 0.6341 0.7270 0.2543; 0.1342 0.7264 0.2542", "Al": "0.3864 0.7328 0.7257; 0.9600 0.0697 0.7181"}}, "notes_on_the_results": {"doubts": ["The film with the dopants in the top layer is only metastable. Another, in which the bonds far from them change by 0.48 Å, lies 0.43 eV a cell lower in r²SCAN+rVV10. No barrier towards the lower film was calculated, so this one may only rest on a shoulder on the way there.", "The film with the dopants in the second layer is only metastable. Another, in which the bonds far from them change by 0.49 Å, lies 0.47 eV a cell lower in r²SCAN+rVV10. No barrier towards the lower film was calculated, so this one may only rest on a shoulder on the way there.", "The film with the dopants in the middle is only metastable. Another, in which the bonds far from them change by 0.54 Å, lies 1.11 eV a cell lower in r²SCAN+rVV10. No barrier towards the lower film was calculated, so this one may only rest on a shoulder on the way there.", "The undoped film may have such a lower form too, whether or not its own record has found one, so this doesn't show that the dopants cause it."]}, "run_times": ["a crystal's r²SCAN+rVV10 relaxation in VASP, with steps from PET-MAD, 2 runs (10 to 12 atoms): 264 to 385 s each on 8 vCPUs (AMD EPYC).", "a search of the faces with the learned potential PET-MAD, 2 runs (72 atoms): 217 to 561 s each on 16 vCPUs (AMD EPYC).", "a film's r²SCAN+rVV10 relaxation in VASP, with steps from PET-MAD, 13 runs (71 to 72 atoms): 888 to 2,467 s each on 16 vCPUs (AMD EPYC, Intel Xeon).", "a search of the dopants' sites with the learned potential PET-MAD, 12 runs (71 atoms): 368 to 2,271 s each on 32 vCPUs (AMD EPYC, Intel Xeon).", "a search of the dopants' sites with the learned potential PET-MAD, 6 runs (71 atoms): 128 to 225 s each on 8 vCPUs (AMD EPYC).", "a film's single points in VASP, in r²SCAN+rVV10, r²SCAN, PBEsol and the LDA, with Bader's charges by critic2, 4 runs (71 to 72 atoms): 1,297 to 2,007 s each on 16 vCPUs (AMD EPYC).", "a film's one-shot HSE06 single point in VASP, after one in r²SCAN+rVV10, 4 runs (71 to 72 atoms): 946 to 1,265 s each on 32 vCPUs (AMD EPYC).", "a crystal's single points in VASP, in r²SCAN+rVV10, r²SCAN, PBEsol and the LDA, with Bader's charges by critic2, 2 runs (10 to 12 atoms): 244 to 283 s each on 8 vCPUs (AMD EPYC).", "a crystal's one-shot HSE06 single point in VASP, after one in r²SCAN+rVV10, 3 runs (10 to 12 atoms): 135 to 234 s each on 8 vCPUs (AMD EPYC).", "a crystal's r²SCAN+rVV10 relaxation in VASP, with steps from PET-MAD (12 atoms): 473 s on 16 vCPUs (AMD EPYC).", "a crystal's single points in VASP, in r²SCAN+rVV10, r²SCAN, PBEsol and the LDA, with Bader's charges by critic2 (12 atoms): 176 s on 16 vCPUs (AMD EPYC)."]}